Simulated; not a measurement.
{"formula": "Ga3AsS3", "space_group": "Cm", "property": "electric field gradients and quadrupole couplings", "method": {"name": "r²SCAN", "program": "dft", "known_error": "In our tests on 74 crystals, 83 quadrupole couplings of various elements lay typically 10% from the measured ones, and within 25% four times in five, though small ones can be far off."}, "notes": ["The gradients are for atoms at rest. Vzz is the tensor's principal value of largest size. A coupling is the size of eQVzz/h, for the isotope's tabulated quadrupole moment Q (Stone, IAEA, INDC(NDS)-0833, 2021). A site's number counts its element's sites in the structure's order.", "The remaining notes are on the crystal's structure and ground state.", "The gap in r²SCAN is typically 20 to 30% too narrow, by our tests."], "caution": "Some of these results are doubtful; see the notes after them.", "structure": {"cell": {"a": 12.757, "b": 3.783, "c": 6.638, "beta": 99.28}, "sites": [["Ga", "2a", 0, 0, 0], ["Ga", "2a", 0.2238, 0, 0.7624], ["Ga", "2a", 0.4926, 0, 0.4969], ["As", "2a", 0.418, 0, 0.8096], ["S", "2a", 0.1756, 0, 0.0666], ["S", "2a", 0.6749, 0, 0.5527], ["S", "2a", 0.9311, 0, 0.3077]], "relaxed_in": "r²SCAN", "starting_structure": "a calculated one, made by putting other elements into a structure from the Materials Project or the Crystallography Open Database and relaxing it with the learned potential PET-OMat"}, "values": {"sites": {"Ga1": {"Vzz_1e21_V_per_m2": 6.34, "asymmetry": 0.84, "isotope": "69Ga", "quadrupole_coupling_size_MHz": 26.2, "highest_NQR_line_MHz": 14.6}, "Ga2": {"Vzz_1e21_V_per_m2": -6.81, "asymmetry": 0.17, "isotope": "69Ga", "quadrupole_coupling_size_MHz": 28.2, "highest_NQR_line_MHz": 14.1}, "Ga3": {"Vzz_1e21_V_per_m2": -3.72, "asymmetry": 0.21, "isotope": "69Ga", "quadrupole_coupling_size_MHz": 15.4, "highest_NQR_line_MHz": 7.76}, "As": {"Vzz_1e21_V_per_m2": -5.25, "asymmetry": 0.77, "Vzz_axis": "along b", "isotope": "75As", "quadrupole_coupling_size_MHz": 39.5, "highest_NQR_line_MHz": 21.6}, "S1": {"Vzz_1e21_V_per_m2": -15.6, "asymmetry": 0.44, "isotope": "33S", "quadrupole_coupling_size_MHz": 26.1, "highest_NQR_line_MHz": 13.5}, "S2": {"Vzz_1e21_V_per_m2": -9.68, "asymmetry": 0.06, "isotope": "33S", "quadrupole_coupling_size_MHz": 16.2, "highest_NQR_line_MHz": 8.13}, "S3": {"Vzz_1e21_V_per_m2": -10.8, "asymmetry": 0.25, "isotope": "33S", "quadrupole_coupling_size_MHz": 18.1, "highest_NQR_line_MHz": 9.17}}}, "ground_state": {"method": "r²SCAN", "program": "dft", "energy_above_hull_meV_per_atom": 22, "magnetic_order": "none"}, "notes_on_the_results": {"notes": ["By Löwdin's projections, As's p orbital along the axis of Vzz holds 1.27 electrons, and the two across it 1.21 each on average. These counts move charge from anions to cations, so they compare only between sites with like neighbours, and to about 0.03 electron. In our tests an imbalance of under 0.2 electron followed the gradient poorly.", "Where the asymmetry is near 1, Vzz's sign and axis say little."]}, "run_times": {"this_property": ["r²SCAN single point with electric field gradients (7 atoms, 270 k-points): 12 s on 4 vCPUs (AMD EPYC).", "r²SCAN single point (7 atoms, 270 k-points): 23 s on 4 vCPUs (AMD EPYC).", "Together these used 2.3 vCPU-minutes."]}}